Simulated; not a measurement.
{"conductor": "W (bcc)", "boundary": "Σ5 (210)[001] symmetric tilt boundary", "disorientation_deg": 36.9, "guest": "Ag", "series": ["The resistance that guests add to the Σ5 (210)[001] symmetric tilt boundary of W (bcc)", "The resistance that Ag adds to conductors' grain boundaries"], "method": "Landauer transmission at zero bias between two semi-infinite perfect crystals, from plane-wave PAW DFT in our DFT code, in r²SCAN, PBEsol, LAK (the meta-GGA of Lebeda, Aschebrock and Kümmel) and PBEsol+SOC (with spin–orbit coupling), all on one structure. The junction's potential comes from a slab of 277 atoms, with about 15 Å or more of each crystal, k-points that span 38 Å or more, a Gaussian smearing of 0.1 eV and no search for lower electronic states. Each crystal's potential comes from a bulk run of its own. The plane waves fade out smoothly around 420 eV in r²SCAN, 330 eV in PBEsol, 570 eV in LAK and 330 eV in PBEsol+SOC. The conductance per area, G, is averaged over the electrons' energies at 300 K, with the atoms at rest, and is summed over 455 inequivalent k-points in r²SCAN, which the program refined. With G₁ and G₂ the perfect crystals' ballistic conductances, the specific resistance is 1/G − (1/G₁ + 1/G₂)/2, a formula that takes the arriving electrons' directions to be randomised. 1 fΩ m² is 10⁻¹⁵ Ω m². Those sizes and methods are of the cell with 1.11 guests per nm². The clean boundary has the same cutoffs, in its own repeat.", "structure_found_by": "The clean boundary is flat, ordered and at 0 K. 7,752 trials on interatomic potentials, ranked by the learned potential PET-MAD, proposed its forms. r²SCAN relaxed the best in a periodic bicrystal, whose boundaries are about 13 Å apart, and this is the lowest that ended soundly, or the simplest that ties with it. It was then set between two perfect crystals at r²SCAN's lattice, which were held at the offset of that bicrystal's grains, and r²SCAN relaxed the 20 Å between them again, in a slab with about 7 Å or more of each. At 1.11 guests per nm², a learned potential proposed the guest's sites, r²SCAN relaxed 7 of them, and the lowest sound one was taken. Every cell was relaxed as a bicrystal with guests at one of its two boundaries, whose grains could part and slide, and then between perfect crystals as the clean one was. The guests are an ordered array, and not a random one. The dilute guest had no moment over 0.1 μB, so no cell has spin.", "tests": "On 15 ordered grain boundaries in 11 conductors, 25 Å of each crystal in the slab changed the resistance by at most 0.5%. Relaxing a region about 10 Å thicker around each of those boundaries changed its resistance by at most 2%. As a second code, SIESTA with TBtrans repeated 200 of our smaller ordered boundaries in PBEsol, on the same structures and by the same formula. Of those, 95 had a guest, and 183 were drawn at random. It gave no result on 2 more. Our DFT code's whole resistance differed from SIESTA's by a median 1.3%, and by at most 20%. In seven null tests, in which the guest was the host's own atom in a shaken supercell, the resistance came within 1.5% of the clean boundary's, and our margin for a real change is twice that. Without the refined run, what the guests add in the main method moved by a median 0.2% of the clean boundary's resistance, and by at most 3%, in 51 cells of 19 cases. A null test at copper's coherent twin was then 3.6% off, so without that run the margin is 7% at a boundary that reflects under a tenth.", "lab_check": "We found no usable measurement of what a known amount of an impurity adds to a boundary's resistance. On elemental metals' clean boundaries this method missed its lab check, as in earlier studies, since real polycrystals resisted up to several times as much.", "the_dilute_site": {"about": "In r²SCAN, PBEsol and RPBE, on r²SCAN's structures, scaled to each method's lattice, at a fixed length and at 0 K. A negative energy favours the boundary over the guest's lowest site in the bulk. In 20 tests, twice the area moved such an energy by about 0.04 eV on average (3 to 6% of the mean size), and by 0.2 eV at most. The lab check above isn't of these energies.", "sort": "in place of W", "distance_from_the_boundary's_plane_A": 1.04, "segregation_energy_eV": {"r²SCAN": -1.49, "PBEsol": -1.32, "RPBE": -1.4}}, "by_coverage": [{"guests_per_nm2": 1.11, "guests'_spacing_along_their_rows_and_between_those_A": [7.1, 12.7], "doubts": ["Some of these results are doubtful; see the notes after them."], "results": {"r²SCAN": {"specific_resistance_fOhm_m2": 1.54, "conductance_per_fOhm_m2": 0.3683, "perfect_crystal's_ballistic_conductance_per_fOhm_m2": 0.853, "percent_of_channels_reflected": 56.8, "program's_estimate_of_the_k_sum's_error_in_the_conductance_percent": 0.8}, "PBEsol": {"specific_resistance_fOhm_m2": 1.42, "conductance_per_fOhm_m2": 0.4013, "perfect_crystal's_ballistic_conductance_per_fOhm_m2": 0.935, "percent_of_channels_reflected": 57.1, "program's_estimate_of_the_k_sum's_error_in_the_conductance_percent": 0.8}, "LAK": {"specific_resistance_fOhm_m2": 1.77, "conductance_per_fOhm_m2": 0.3221, "perfect_crystal's_ballistic_conductance_per_fOhm_m2": 0.747, "percent_of_channels_reflected": 56.9, "program's_estimate_of_the_k_sum's_error_in_the_conductance_percent": 0.8}, "PBEsol+SOC": {"specific_resistance_fOhm_m2": 1.69, "conductance_per_fOhm_m2": 0.339, "perfect_crystal's_ballistic_conductance_per_fOhm_m2": 0.792, "percent_of_channels_reflected": 57.2, "program's_estimate_of_the_k_sum's_error_in_the_conductance_percent": 0.9}}, "clean_boundary's_specific_resistance_fOhm_m2": {"r²SCAN": 1.41, "PBEsol": 1.33, "LAK": 1.59, "PBEsol+SOC": 1.59}, "added_resistance_fOhm_m2": {"r²SCAN": 0.13, "PBEsol": 0.09, "LAK": 0.17, "PBEsol+SOC": 0.1}, "added_as_percent_of_the_clean": {"r²SCAN": 9, "PBEsol": 7, "LAK": 11, "PBEsol+SOC": 6}, "agreement": "All 4 methods with a value have it raise the resistance, by 6% to 11%.", "in_r²SCAN": {"guest's_neighbours_within_1.25_times_its_shortest_bonds_A": {"W": [2.9, 2.9, 2.93, 2.93, 2.98, 2.99, 3.1, 3.1, 3.12, 3.16, 3.16, 3.21, 3.22, 3.62]}, "widening_over_the_clean_boundary_A": 0.01, "grains'_slide_from_the_start_A": 0.04, "largest_change_in_a_distance_under_3.5_A_from_the_start_A": 0.05, "guest's_Bader_charge_e": -0.39}, "notes_on_the_results": {"doubts": ["In r²SCAN and PBEsol and LAK and PBEsol+SOC this cell or the clean one lacks the second, refined self-consistent run, so their difference is less sure.", "In the transmission's longer slab r²SCAN leaves a force of 0.14 eV/Å on a relaxed atom."]}}], "the_boundary": {"about": "In r²SCAN, for the clean boundary in the periodic bicrystal. A bond joins atoms within 3.83 Å. An atom is disturbed if its neighbours lie, as a root mean square, over a tenth of the shortest bond from their places in either grain.", "lattice_constants_A": [3.169, 3.169, 3.169], "energy_J_m2": 2.856, "excess_volume_A3_per_A2": 0.3, "repeat's_area_A2": 89.8, "the_boundary's_plane_is": "no mirror or glide plane", "disturbed_atoms_per_nm2": 36.7, "net_bonds_missing_per_nm2": 4.5, "shortest_distances_A": {"bicrystal": {"W–W": 2.52}, "bulk": {"W–W": 2.74}}}, "structure_at_1.11_guests_per_nm2": {"guest's_place_among_the_atoms_between_counted_from_0": 51, "repeat_in_the_plane_A": [[12.676, 0.0, 0.0], [0.0, 7.0861, 0.0]], "lower_crystal": {"fills_the_heights_below_A": 3.426, "vectors_A": [[3.169, 0.0, 0.0], [0.0, 7.0861, 0.0], [-1.5845, 2.1258, 0.7086]], "atoms_A": [["W", 2.397, 7.088, 6.615]]}, "atoms_between_A": [["W", 8.738, 5.672, 3.773], ["W", 11.907, 5.672, 3.777], ["W", 2.394, 5.672, 3.777], ["W", 5.563, 5.672, 3.773], ["W", 7.15, 0.711, 4.486], ["W", 10.324, 0.713, 4.49], ["W", 0.812, 0.711, 4.494], ["W", 3.977, 0.713, 4.49], ["W", 5.563, 2.832, 5.19], ["W", 8.738, 2.832, 5.19], ["W", 11.908, 2.831, 5.202], ["W", 2.392, 2.831, 5.202], ["W", 3.975, 4.961, 5.901], ["W", 7.15, 4.965, 5.894], ["W", 10.325, 4.961, 5.901], ["W", 0.812, 4.963, 5.913], ["W", 5.559, 0.008, 6.605], ["W", 8.742, 0.008, 6.605], ["W", 2.39, 0.001, 6.628], ["W", 11.911, 0.001, 6.629], ["W", 7.15, 2.121, 7.315], ["W", 3.977, 2.121, 7.337], ["W", 10.323, 2.121, 7.337], ["W", 0.812, 2.121, 7.345], ["W", 5.564, 4.247, 7.987], ["W", 8.736, 4.247, 7.987], ["W", 2.396, 4.242, 8.019], ["W", 11.904, 4.242, 8.019], ["W", 7.15, 6.396, 8.707], ["W", 3.971, 6.389, 8.733], ["W", 10.33, 6.389, 8.733], ["W", 0.812, 6.388, 8.777], ["W", 5.565, 1.408, 9.462], ["W", 8.735, 1.408, 9.463], ["W", 2.395, 1.394, 9.522], ["W", 11.906, 1.394, 9.523], ["W", 7.15, 3.556, 10.097], ["W", 4.005, 3.549, 10.115], ["W", 10.295, 3.549, 10.115], ["W", 0.812, 3.545, 10.134], ["W", 5.577, 5.704, 10.73], ["W", 8.723, 5.703, 10.731], ["W", 2.486, 5.662, 10.848], ["W", 11.814, 5.66, 10.851], ["W", 7.151, 0.721, 11.673], ["W", 3.931, 0.69, 11.721], ["W", 10.369, 0.689, 11.722], ["W", 5.583, 2.896, 12.173], ["W", 8.716, 2.898, 12.173], ["W", 2.428, 2.979, 12.188], ["W", 11.872, 2.981, 12.189], ["Ag", 0.811, 0.57, 12.197], ["W", 7.145, 5.326, 12.911], ["W", 4.614, 5.377, 13.169], ["W", 9.673, 5.381, 13.174], ["W", 2.116, 5.294, 13.465], ["W", 12.171, 5.295, 13.472], ["W", 7.149, 2.94, 14.27], ["W", 3.951, 2.887, 14.289], ["W", 10.346, 2.887, 14.289], ["W", 0.81, 2.862, 14.307], ["W", 5.599, 0.624, 14.695], ["W", 8.696, 0.625, 14.696], ["W", 2.429, 0.689, 14.834], ["W", 11.866, 0.689, 14.835], ["W", 7.148, 5.631, 15.53], ["W", 3.947, 5.669, 15.687], ["W", 10.346, 5.67, 15.69], ["W", 0.81, 5.711, 15.763], ["W", 5.553, 3.529, 16.341], ["W", 8.743, 3.529, 16.341], ["W", 2.378, 3.545, 16.368], ["W", 11.917, 3.546, 16.368], ["W", 7.147, 1.375, 16.954], ["W", 3.982, 1.393, 17.005], ["W", 10.313, 1.394, 17.006], ["W", 0.809, 1.408, 17.041], ["W", 5.57, 6.373, 17.72], ["W", 8.724, 6.373, 17.721], ["W", 2.398, 6.379, 17.767], ["W", 11.897, 6.379, 17.767], ["W", 7.147, 4.232, 18.438], ["W", 3.983, 4.235, 18.469], ["W", 10.312, 4.235, 18.47], ["W", 0.809, 4.236, 18.497], ["W", 5.569, 2.109, 19.132], ["W", 8.726, 2.109, 19.132], ["W", 2.399, 2.11, 19.151], ["W", 11.896, 2.11, 19.151], ["W", 7.147, 7.075, 19.839], ["W", 3.99, 7.079, 19.862], ["W", 10.305, 7.079, 19.862], ["W", 0.809, -0.006, 19.881], ["W", 5.568, 4.949, 20.569], ["W", 2.399, 4.95, 20.581], ["W", 11.896, 4.951, 20.581], ["W", 8.727, 4.95, 20.569], ["W", 7.147, 2.82, 21.271], ["W", 3.984, 2.819, 21.282], ["W", 0.809, 2.821, 21.291], ["W", 10.31, 2.819, 21.282], ["W", 8.727, 0.7, 21.984], ["W", 5.567, 0.7, 21.984], ["W", 2.398, 0.7, 21.991], ["W", 11.897, 0.7, 21.991], ["W", 10.312, 5.661, 22.703], ["W", 7.147, 5.66, 22.698], ["W", 3.982, 5.661, 22.703], ["W", 0.809, 5.66, 22.708]], "upper_crystal": {"fills_the_heights_above_A": 23.053, "vectors_A": [[-3.169, 0.0, 0.0], [0.0, -7.0861, 0.0], [1.5845, -2.1258, 0.7086]], "atoms_A": [["W", 3.978, 7.076, 19.864]]}}, "run_times": ["r²SCAN relaxation between two leads, in our DFT code (189 atoms): 26 s on one H200.", "r²SCAN relaxation of a bicrystal and its third vector, in our DFT code (146 atoms): 22 s on one H100.", "r²SCAN relaxation of a bicrystal and its third vector, in our DFT code (146 atoms): 124 s on 32 vCPUs (Intel Xeon).", "r²SCAN relaxation between two leads, in our DFT code (189 atoms): 29 s on one H100.", "r²SCAN transmission in our DFT code, 2 runs (277 atoms): 562 to 576 s each on one H100.", "PBEsol transmission in our DFT code (277 atoms): 536 s on one H100.", "LAK transmission in our DFT code, 2 runs (277 atoms): 870 to 896 s each on one H100.", "PBEsol+SOC transmission in our DFT code, 2 runs (277 atoms): 3,503 to 4,776 s each on one H100.", "PBEsol transmission in our DFT code (277 atoms): 10,250 s on 32 vCPUs (AMD EPYC)."]}